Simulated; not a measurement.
{"formula": "Tl2Cu2SnS4", "space_group": "Ibam", "property": "large polarons", "method": {"name": "r²SCAN, by Fröhlich's model and Feynman's solution of it, from the band masses, the Born charges and the vibrations at Γ", "program": "dft", "known_error": "In our tests on six simple semiconductors and halides, the electrons' coupling lay within 20% of the value that follows from measurements in five (listed by Devreese, arXiv:cond-mat/0004497) and was half of it in CuCl (whose measured phonon we took from memory), and holes, edges of d or f bands and compounds of Pb, Bi or Po weren't tested."}, "notes": ["Spin–orbit coupling is left out. Where an edge is made of the levels of Tl or Sn, other than s levels, it can change that carrier's mass severalfold, and the other values change with the mass.", "Masses are in electron masses, at the polar phonons' energy from each band edge, and α is the Fröhlich coupling. The model leaves out short-range forces, which can trap a carrier whatever its α.", "Here k is in the reciprocal vectors of the cell that is given.", "The remaining notes are on the crystal's structure and ground state.", "r²SCAN puts Cu's and Ag's filled d levels too high, so such a compound's gap is typically 0.6 to 1.1 eV too narrow, and can close.", "With spin–orbit coupling a gap in r²SCAN is usually too narrow, so it needn't be nearer the real one than the gap without."], "caution": "Some of these results are doubtful; see the notes after them.", "values": {"electron_frohlich_coupling": null, "electron_polaron_binding_meV": null, "electron_polaron_mass_m_e": null, "hole_frohlich_coupling": null, "hole_polaron_binding_meV": null, "hole_polaron_mass_m_e": null, "mean_longitudinal_polar_phonon_meV": null}, "structure": {"cell": {"a": 5.29, "b": 11.503, "c": 13.614}, "sites": [["Tl", "8j", 0.2364, 0.3789, 0], ["Cu", "8g", 0, 0.2748, 0.25], ["Sn", "4a", 0, 0, 0.25], ["S", "16k", 0.2328, 0.1308, 0.1448]], "relaxed_in": "r²SCAN", "starting_structure": "a measured one from the Crystallography Open Database"}, "ground_state": {"method": "r²SCAN", "program": "dft", "energy_above_hull_meV_per_atom": 35, "magnetic_order": "none"}, "notes_on_the_results": {"notes": ["A polar vibration is so soft that the coupling depends on small errors in the forces. The lowest polar one lies at 13 cm⁻¹, and its kinetic energy is 71% Cu and 25% Tl. Adding (2.5 meV)² to the square of each vibration's energy changes the coupling by more than our limit of 8%.", "ε∞ is 9.32 and ε₀ is too large to be sure of, and 1/ε∞ − 1/ε₀, as a mean over directions, is 0.0936. The longitudinal polar modes that screen most lie between 4 and 43 meV. One mean stands for them only roughly. Of all this, only ε∞ counts as a value.", "Electrons, at Γ: the conductivity mass is 0.36, and α uses ⟨√m⟩² = 0.37. Summed over the polar modes, α is 2.12, and with a mean phonon of 12 meV the length √(ħ/2mω) is 29.8 Å. The polaron is bound by 25.3 meV, and its mass is 0.55. None of these numbers for the electrons counts as a value, since they rest on that soft vibration.", "Holes, at a point near k = (0.35, 0, 0): the conductivity mass is 0.71, and α uses ⟨√m⟩² = 0.83. Summed over the polar modes, α is 3.17, and with a mean phonon of 12 meV the length √(ħ/2mω) is 20.0 Å. The polaron is bound by 38.3 meV, and its mass is 1.7. With the band's anisotropy, the coupling is taken to add to the polaron's mass as α = 3.81 would in a round band. By direction and band, the masses run from about 0.39 to 2.9 or more, so one mass stands for them only roughly. None of these numbers for the holes counts as a value, since they rest on that soft vibration.", "The lowest vibration at Γ, at 13 cm⁻¹, is too near zero to tell whether the crystal would distort.", "With so narrow a calculated gap, ε∞ and a light band's mass can be far off, and the polarons' values with them."]}, "run_times": {"this_property": ["r²SCAN DFPT Γ-point phonons, permittivity and Born charges with their ground state (18 atoms, 72 k-points, further k-points of its own for the field's response): 4.8 min on 4 vCPUs (AMD EPYC 9R45).", "r²SCAN DFPT Γ-point phonons with their ground state (18 atoms, 288 k-points): 10 s on one H100 GPU.", "r²SCAN single point with band energies, 2 runs (18 atoms, 72 k-points): 22 s (bands at 56 k-points) and 27 s (bands at 99 k-points) on 16 vCPUs (Intel Xeon).", "Together these used 32 vCPU-minutes and 10 s of an H100."]}}